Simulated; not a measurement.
{"formula": "BaAu2GeS4", "space_group": "C222_1", "property": "band gap under pressure", "method": {"name": "r²SCAN, from cells of slightly less and more volume with the shape and atoms relaxed, at 0 K", "program": "dft", "known_error": "In our tests of r²SCAN on nine mostly stiff crystals without moments, the gap's dE/d ln V was on average 1.0 eV from the measured one and its dE/dP 7 meV per GPa, though a soft crystal's error per GPa can be many times that."}, "notes": ["The slopes leave out spin–orbit coupling, which can change them.", "The remaining notes are on the crystal's structure and ground state.", "The gap in r²SCAN is typically 20 to 30% too narrow, by our tests."], "values": {"gap_slope_with_pressure_meV_per_GPa": -129, "gap_slope_with_log_volume_eV": 4.06, "least_direct_gap_slope_with_log_volume_eV": 3.62, "hydrostatic_bulk_modulus_GPa": 31.5}, "structure": {"cell": {"a": 6.471, "b": 11.122, "c": 11.096}, "sites": [["Ba", "4b", 0, 0.2272, 0.25], ["Au", "8c", 0.0207, 0.0925, 0.5932], ["Ge", "4a", 0.4791, 0, 0], ["S", "8c", 0.1806, 0.335, 1], ["S", "8c", 0.2167, 0.4903, 0.3324]], "relaxed_in": "r²SCAN", "starting_structure": "a guess, made by putting other elements into another crystal's structure, and relaxing or resizing it with learned potentials"}, "ground_state": {"method": "r²SCAN", "program": "dft", "energy_above_hull_meV_per_atom": 0, "band_gap_eV": 1.26, "band_gap_with_spin_orbit_eV": 1.18, "magnetic_order": "none"}, "notes_on_the_results": {"notes": ["With 2% less and more volume (steps of 0.02 in ln V), and the shape and atoms relaxed, the pressure changes by +0.67 and −0.59 GPa, which is a bulk modulus of 31.5 GPa. Each 1% of volume changes a by 0.02%, b by 0.43% and c by 0.55%.", "The r²SCAN gap changes by −83 meV when squeezed and by +79 meV when stretched, so dE/d ln V is 4.06 eV and dE/dP is −128.9 meV per GPa.", "The least direct gap changes by −72 meV when squeezed and by +72 meV when stretched, so its dE/d ln V is 3.62 eV and its dE/dP is −114.9 meV per GPa."]}, "run_times": {"this_property": ["r²SCAN relaxation in a fixed cell, 8 runs (16 atoms, 108 k-points): from 16 s (1 step) to 34 s (4 steps) on 16 vCPUs (AMD EPYC), summing to 3.1 min.", "r²SCAN single point with band energies, 3 runs (16 atoms, 24 k-points, bands at 23 k-points): 31 to 35 s each on 4 vCPUs (AMD EPYC), summing to 1.7 min.", "Together these used 57 vCPU-minutes."]}}